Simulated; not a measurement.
{"material": "amorphous As₂₂Si₁₆Se₆₂", "nominal_atomic_percent": {"As": 22.0, "Se": 62.0, "Si": 16.0}, "how_its_cells_were_made": "A learned potential (a NEP) cooled 6 melts of about 100 atoms (starting temperature 1200 K) at 0.7 K/ps, under 0.3 GPa, and another, PET-MAD, annealed them. VASP, in r²SCAN+rVV10 without spin, then relaxed each glass's atoms and volume at 0 K. The melts were cooled under a load, which was chosen to bring six trial glasses near their measured densities. So fast a quench leaves more disorder than a real glass has, and the composition may really crystallise or unmix.", "cells": 6, "density": {"method": "The volume that VASP's r²SCAN+rVV10 gave after the learned potential's quench.", "known_error": "It was about 4% under the measured density in 32 chalcogenide glasses and films.", "g_per_cm3": 3.83}, "thermal_conductivity": {"method": "Calculated by the harmonic theory of Allen and Feldman, in r²SCAN+rVV10 without spin, by our plane-wave PAW DFT code. That relaxed each cell's atoms again at its volume, to 0.003 eV/Å, and found its force constants by perturbation theory, at 300 eV and Γ. They were interpolated to 4×4×4 wavevectors, with the long-ranged forces of the Born charges. A mode's diffusivity sums its couplings to the others by the heat flux, and we gave that sum's delta function a Gaussian's standard deviation of 0.43 to 0.44 meV, which is four spacings of the lower half of the modes. The modes have Bose–Einstein statistics, and the structure is frozen at every temperature. Anharmonicity, the long free paths of sound waves, any electrons' heat and a film's interfaces are left out.", "known_error": "It usually reads low, and it failed its check on changes. For about 35 chalcogenide glasses and films at room temperature, it gave a median of about 0.75 of the measured value, and 0.6 to 1.15 for eight in ten. Most bulk selenides read about 0.7, as did Ge₂Sb₂Te₅, the best-measured film, while one laboratory's films and two Te-rich glasses mostly read high. It followed the changes among bulk Ge–Ga–Se glasses, but among like tellurides it did worse than assuming none. Other temperatures are unchecked, and many such glasses soften or crystallise below 600 K.", "numerical_tests": "In tests on about ten chalcogenide cells, another k-point moved the value at 300 K by up to 4%, and the recommended 500 eV by about 1% at most. Leaving out the Born charges' forces lowered it by 2 to 6%. VASP's force constants, with our own sum, gave 7% more in one cell. Twice the atoms moved GeSe₂'s by −1 ± 3%.", "cautions": ["Some of these results are doubtful; see the notes after them."], "at_300_k_w_per_m_k": 0.14, "its_standard_error_over_the_cells": 0.004, "by_cell_at_300_k_w_per_m_k": {"1": 0.153, "2": 0.141, "3": 0.142, "4": 0.127, "5": 0.148, "6": 0.129}, "thermal_diffusivity_at_300_k_mm2_per_s": 0.112, "by_temperature_w_per_m_k": {"100 K": 0.123, "150 K": 0.132, "200 K": 0.136, "250 K": 0.138, "300 K": 0.14, "400 K": 0.142, "500 K": 0.142, "600 K": 0.143}, "notes_on_the_results": {"cautions": ["In cells 1 and 2, some interpolated modes away from Γ are imaginary, and are left out.", "Cell 2: It had an imaginary mode of 2.7 cm⁻¹ at Γ, and was pushed along that and relaxed again."]}}, "minimum_thermal_conductivity": {"method": "Cahill and Pohl's formula, for comparison, with the speeds of sound from Voigt's averages of VASP's r²SCAN+rVV10 elastic constants. For those a learned potential proposed how the ions follow a strain.", "known_error": "It reads high. For about 35 chalcogenides, the value at 300 K was a median 1.3 times the measured one, and 1.1 to 2.1 for eight in ten. Such cells' Young's moduli average about 14% under the measured ones, so the speeds are probably a little low.", "longitudinal_and_transverse_speeds_km_per_s": [2.17, 1.16], "at_300_k_w_per_m_k": 0.25, "at_high_temperature_w_per_m_k": 0.26}, "thermodynamics": {"method": "Our harmonic sums over the same r²SCAN+rVV10 modes of our DFT code, at constant volume.", "known_error": "They weren't checked against measurements. They leave out anharmonicity, expansion, the glass transition and the configurational entropy.", "heat_capacity_j_per_g_k": {"100 K": 0.224, "150 K": 0.273, "200 K": 0.301, "250 K": 0.317, "300 K": 0.328, "400 K": 0.339, "500 K": 0.345, "600 K": 0.349}, "vibrational_entropy_at_300_k_j_per_k_and_mole_of_atoms": 38.2, "zero_point_energy_mev_per_atom": 32.9}, "vibrations": {"method": "Our sums over the same harmonic r²SCAN+rVV10 modes and Allen–Feldman diffusivities of our DFT code, with the cells pooled. A participation ratio is 1 where all atoms share a mode's energy equally.", "known_error": "They weren't checked against measurements. In four cells of various glasses, VASP's wavenumbers agreed within about 5 cm⁻¹ (root mean square). So small a cell describes the lowest band poorly, and overstates a localised mode's participation ratio.", "columns": ["per cent of the modes", "their mean diffusivity in mm²/s", "per cent of the conductivity at 300 K", "their mean participation ratio at Γ", "per cent of the infrared intensity at Γ, by the Born charges of every cell"], "by_wavenumber_per_cm": {"0 to 50": [15.1, 0.295, 43.5, 0.42, 0.5], "50 to 100": [22.2, 0.156, 33.5, 0.4, 2.7], "100 to 150": [16.6, 0.08, 12.6, 0.33, 3.1], "150 to 200": [5.1, 0.024, 1.1, 0.12, 3.7], "200 to 250": [17.4, 0.029, 4.5, 0.15, 20.7], "250 to 300": [7.4, 0.013, 0.8, 0.09, 4.2], "300 to 350": [1.6, 0.002, 0.0, 0.03, 1.0], "350 to 400": [3.1, 0.045, 1.0, 0.05, 27.7], "400 to 450": [7.2, 0.041, 2.0, 0.06, 27.0], "450 to 500": [4.2, 0.027, 0.7, 0.05, 9.5], "500 to 550": [0.1, 0.0, 0.0, 0.03, 0.0]}}, "dielectric_response": {"method": "Perturbation theory in r²SCAN+rVV10 by our DFT code, on one shifted k-point, with the ions' part from the harmonic modes at Γ. One soft mode can dominate that part in a cell, so these are medians over every cell.", "known_error": "These weren't checked against measurements, and defect levels in a quenched cell's gap can inflate them. In 99 chalcogenide cells the electronic constant was a median 6% above that of a method in VASP, and the static one 9%.", "electronic_dielectric_constant": 5.89, "static_dielectric_constant": 8.25, "mean_born_charges_e": {"As": 1.56, "Se": -1.14, "Si": 2.32}}, "run_times": ["r²SCAN+rVV10 relaxation, perturbation theory with a field and Allen–Feldman sums in our DFT code, 6 runs (100 atoms): 933 to 1,937 s each on 16 vCPUs (AMD EPYC)."]}